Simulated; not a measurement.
{"formula": "MnOF2", "space_group": "P2_1/c", "property": "orbital make-up of the electronic states", "method": {"name": "r²SCAN+U (U = 1.7 eV on Mn), with Löwdin's projections of the states", "program": "our DFT code", "known_error": "In our tests on eleven compounds of Cr to Ni, VASP's U, which acts on other orbitals than our DFT code's, gave the d states 1 to 9 points more of the valence edge, in one made the lowest empty state another band's, and moved the d states' centre up by up to 0.4 eV and the anion's p down by up to 0.6 in the five where those were compared, while another choice of orbitals often changes a share by 10 to 60% of itself."}, "notes": ["Our DFT code projects the states on free atoms' orbitals, made orthogonal by Löwdin's method, and our own script averages over energy, so counts and shares are approximate.", "A shell's centre is the mean energy of the middle 80% of its filled states, over all its element's atoms, and its marks are the means around their 10% and 90% points. Its count includes its share of the bonds, so a formally empty shell has one too.", "What a shell has below the lowest energy that is counted, as in the 2s bands of N, O and F, is left out, so its count can be short.", "Energies are from the valence-band top, and states are counted down to −12 eV. A shell may have gaps between its marks, so its centre is a mean and needn't be a level. Weight in a distant band can pull a mark far out, and the centre too.", "The U lowers the filled states of the shell that it acts on and raises the empty ones, so these figures depend on its size.", "The shares of the highest filled and the lowest empty state are means over any states that are degenerate with them. Those within 0.3 eV can differ, since a flatter band nearby can outweigh that state.", "The rest of the states lies in shells that aren't named, such as most elements' outer s, or in no orbital, as between the atoms. Most metals' empty p shells aren't projected on, so their neighbours' counts and shares take in part of that weight.", "The remaining notes are on the crystal's structure and ground state.", "In our tests on five chlorides and bromides, the gap in r²SCAN with a U was up to 1.5 eV too narrow. We have tested no fluoride, whose gap may be several eV too narrow.", "r²SCAN+U can choose the wrong magnetic order, or give one to a crystal that really has none."], "caution": "The crystal's structure or ground state is in some doubt; see the notes after the results.", "values": {"filled_shells": {"Mn 3d": {"electrons_per_atom": 5.0, "centre_eV": -2.28, "lower_mark_eV": -5.3, "upper_mark_eV": -0.2}, "O 2p": {"electrons_per_atom": 3.9, "centre_eV": -5.8, "lower_mark_eV": -8.3, "upper_mark_eV": -1.7}, "F 2p": {"electrons_per_atom": 5.7, "centre_eV": -4.06, "lower_mark_eV": -5.6, "upper_mark_eV": -2.1}}, "shares_within_0.3_eV_of_the_valence_band_top_percent": {"Mn 3d": 66, "F 2p": 30, "O 2p": 2, "the rest": 3}, "shares_within_0.3_eV_of_the_conduction_band_bottom_percent": {"O 2p": 78, "Mn 3d": 16, "F 2p": 4, "the rest": 2}, "shares_of_the_highest_filled_state_percent": {"Mn 3d": 64, "F 2p": 33, "O 2p": 1, "the rest": 2}, "shares_of_the_lowest_empty_state_percent": {"O 2p": 66, "Mn 3d": 26, "F 2p": 5, "the rest": 3}}, "structure": {"cell": {"a": 7.673, "b": 4.806, "c": 5.823, "beta": 102.16}, "sites": [["Mn", "4e", 0.1776, 0.016, 0.3871], ["O", "4e", 0.4459, 0.5961, 1.0025], ["F", "4e", 0.0848, 0.6615, 0.1781], ["F", "4e", 0.2469, 0.1535, 0.097]], "relaxed_in": "r²SCAN+U (U = 1.7 eV on Mn)", "starting_structure": "a calculated one from the Alexandria database"}, "ground_state": {"method": "r²SCAN+U", "program": "our DFT code", "energy_above_hull_meV_per_atom": 121, "magnetic_order": "antiferromagnetic"}, "notes_on_the_results": {"notes": ["The remaining notes are on the crystal's structure and ground state.", "The crystal holds O₂ or O₃ units that are hardly reduced. They gain from oxygen's fitted energy without having reacted, so it looks more stable than it is.", "Against the structure on which the magnetic orders were first compared, the lowest one's relaxation strains the crystal by up to 1.0%."]}, "run_times": {"this_property": ["Our DFT code, r²SCAN+U single point with density of states (16 atoms, 100 k-points, 960-point k-mesh for the density of states, spin-polarised): 2.0 min on 16 vCPUs (Intel Xeon)."]}}